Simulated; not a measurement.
{"formula": "LaCuOTe", "space_group": "P4/nmm", "property": "relaxed structure and ground state", "method": {"name": "vdW-DF3-opt2", "program": "VASP 6.6.1", "in_general": "The crystal is relaxed with density functional theory in VASP, a plane-wave PAW code, using vdW-DF3-opt2, a nonlocal van der Waals functional, with spin. DFT starts from a learned potential's guess (PET-MAD or PET-OMat) where that lies near the starting structure, and from the starting structure too where the guess goes far. A few collinear magnetic orders are tried wherever a moment survives, and the relaxation keeps the starting symmetry unless such an order lowers it. All this is at 0 K, for perfectly ordered crystals, without zero-point energy, spin–orbit coupling or a Hubbard U. VASP gives the energies, forces and stresses, and our own optimiser moves the atoms and the cell, with the stress corrected for the finite cutoff.", "caveats": ["Spin–orbit coupling, which is left out, may narrow this gap. In our tests on 257 tellurides, pooled over methods from PBE and r²SCAN to hybrids and G₀W₀, it took 0.2 eV off the gap in the median, and up to 0.6."]}, "structure": {"origin_choice": 2, "cell": {"a": 4.165, "c": 9.256}, "sites": [["La", "2c", 0.25, 0.25, 0.3723], ["Cu", "2a", 0.75, 0.25, 0], ["O", "2b", 0.75, 0.25, 0.5], ["Te", "2c", 0.25, 0.25, 0.8225]], "relaxed_in": "vdW-DF3-opt2", "starting_structure": "a calculated one from the Materials Project", "before_relaxation": {"space_group": "P4/nmm", "origin_choice": 2, "cell": {"a": 4.183, "c": 9.385}, "sites": [["La", "2c", 0.25, 0.25, 0.3737], ["Cu", "2a", 0.75, 0.25, 0], ["O", "2b", 0.75, 0.25, 0.5], ["Te", "2c", 0.25, 0.25, 0.8244]]}}, "values": {"volume_Å3_per_atom": 20.07, "density_g_per_cm3": 7.16, "formation_energy_eV_per_atom": -1.983, "band_gap_eV": 1.17, "least_direct_gap_eV": 1.17, "magnetic_order": "none"}, "notes_on_the_results": {"notes": ["Relaxed LaCuOTe: space group P4/nmm, 8 atoms in the primitive cell, 20.07 Å³ per atom, 7.16 g/cm³", "Neighbours: La has 4 O at 2.39 Å and 4 Te at 3.45 Å [LaO₄Te₄ square antiprism; 1 more Te at 4.17 Å]. Cu has 4 Te at 2.65 Å and 4 Cu at 2.95 Å [CuTe₄ tetrahedron, angles 103 to 113°]. O has 4 La at 2.39 Å. Te has 4 Cu at 2.65 Å and 4 La at 3.45 Å. The shortest La–La distance is 3.78 Å.", "Formation energy: −1.983 eV per atom, from double hcp La (space group P6_3/mmc), fcc Cu (space group Fm-3m), O₂ molecules and trigonal Te (space group P3_121).", "Magnetism: no moments survive from a start with parallel spins.", "Band gap (vdW-DF3-opt2): 1.17 eV, direct, at Γ. Spin–orbit coupling, which is left out, may narrow this gap. In our tests on 257 tellurides, pooled over methods from PBE and r²SCAN to hybrids and G₀W₀, it took 0.2 eV off the gap in the median, and up to 0.6."]}, "run_times": {"this_calculation": ["VASP, vdW-DF3-opt2 single point, 2 runs (8 atoms): 60 s (32 k-points, spin-polarised, light settings) and 1.8 min (128 k-points) on 16 vCPUs (AMD EPYC).", "The learned potential PET-OMat, finite-difference Hessian to precondition DFT's relaxation (8 atoms): 10 s on 4 vCPUs (AMD EPYC).", "VASP, vdW-DF3-opt2 relaxation (8 atoms, 32 k-points, 3 steps): 1.8 min on 16 vCPUs (AMD EPYC).", "VASP, vdW-DF3-opt2 single point with band energies (8 atoms, 64 k-points, bands at 61 k-points): 95 s on 16 vCPUs (AMD EPYC).", "Together these used 1.7 vCPU-hours."]}}